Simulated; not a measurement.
{"subject": "Diffusion of one V adatom on Mo(211)", "series": ["Adatoms on Mo(211), in which the adatom changes", "V adatoms on metals' bcc (211) faces, in which the substrate's metal changes"], "substrate": "The cell has Mo₈₄ and one adatom, in 10.89 × 13.34 Å at 90°, and is 23.2 Å high. It was cut from the bcc crystal (a = 3.143 Å in r²SCAN+rVV10), with close-packed rows along x, and its lowest 36 atoms are held. The clean slab was relaxed in each semilocal method, also from one random shake, which found nothing lower by over 0.02 eV. No other reconstruction was tried, whatever the real face does.", "method": {"r²SCAN+rVV10": "Plane-wave PAW in the DFT code, with a cutoff of 450 eV (the middle of a smooth one), 3 × 3 k-points centred on Γ, Gaussian smearing of 0.15 eV extrapolated to zero, and a dipole correction. Spin is collinear, with a free moment. Each site and saddle is converged to 0.03 eV/Å on DFT's own forces, and each saddle's DFT curvature along its path is negative or nearly zero, unless a doubt says otherwise. Forces had an SCF tolerance of 1e-6 eV an atom, which is looser than the default. Each energy had the default, and the program's search for lower electronic states. In a magnetic slab that search keeps the order of the slab's moments.", "PBEsol": "Converged in the same way at its own lattice constant (-0.4%), with a cutoff of 420 eV. Its points began at r²SCAN+rVV10's, and it had no search of its own for other sites or paths.", "RPBE": "Converged in the same way at its own lattice constant (+1.0%), with a cutoff of 420 eV. Its points began at r²SCAN+rVV10's, and it had no search of its own for other sites or paths.", "search": "The learned potential PET-OMat-S v1.0.0, corrected to this case's 39 r²SCAN+rVV10 points, proposed the structures. From 9 unlike places it found 1 site and traced 2 paths between sites, and 2 exchanges with one surface atom, of which DFT followed the lowest if it came within about 0.6 eV of the hops. Every energy here is DFT's, but which sites a saddle joins, and the stability of each point in other directions, rest on that corrected potential.", "left_out": "The energies have no zero-point or thermal part, and no spin–orbit coupling. The cell is neutral, and the surface has no defects but those named."}, "known_errors": ["Against 87 measured barriers on flat faces, mostly of metals, r²SCAN+rVV10's median error is 26% (0.08 eV), more often too high than too low, which misses our mark of 20%. Between cases that share an adatom or a substrate and differ by over 0.1 eV, it has the right order in 169 of 186 pairs, with a mean error of 47% of the mean difference. The measurements have errors too, and those of different laboratories sometimes differ severalfold. On the 67 that all three have, the median errors are 25% in r²SCAN+rVV10, 26% in PBEsol and 19% in RPBE.", "Against 26 measured adsorption energies of metal atoms, nearly all on metals, r²SCAN+rVV10's median error is 26% (0.53 eV; always guessing the measured median gives 15%), and it binds too strongly in 21. That misses our mark of 10%.", "A harder search from other starts, begun on another potential, was made for 24 random cases of this sort. It changed none of 31 barriers by over 0.03 eV, and 2 more had a value in only one of the searches. Rearranged structures are only met by chance, and it met one over 0.1 eV below the usual search's lowest in 1 of those cases. In one its lowest site was 1.6 eV (20%) higher.", "In 15 random cases on flat metals, two more layers with a finer k-mesh and more vacuum changed barriers by a mean of 0.01 eV (2% of their mean size) and at most 0.03 eV, and adsorption energies by a mean of 0.04 eV (1% or less of their mean size) and at most 0.14 eV. In 1 case the larger cell gave no barrier. In one more the two cells' lowest sites were unlike structures, 2.8 eV apart.", "In 11 random cases on flat metals, a wider cell changed barriers by a mean of 0.01 eV (3% of their mean size) and at most 0.07 eV, and adsorption energies by a mean of 0.04 eV (1% of their mean size) and at most 0.11 eV. In one more the two cells' lowest sites were unlike structures, 1.1 eV apart."], "meanings": "An adsorption energy is from the clean slab and the free atom, and is negative where the atom binds. A barrier for hopping is the highest saddle on the lowest route that was found from the adatom's lowest site to a copy of it, less that site's energy. A structure counts as rearranged, and not as a site, if an atom of the slab has left its place, or if the adatom lies over 2 Å below where it would touch the slab from above (by covalent radii). In an exchange the adatom takes a surface atom's place, and that atom becomes the adatom. Its barrier also counts from the lowest site.", "doubts": ["Some of these results are doubtful; see the notes after them."], "energies_eV": {"barrier for hopping, in the easiest direction": {"r²SCAN+rVV10": 0.438, "PBEsol": 0.496, "RPBE": 0.454}, "barrier for hopping, in any other direction": {"r²SCAN+rVV10": 1.868, "PBEsol": 2.122, "RPBE": 1.846}, "barrier for exchange with a surface atom": {"r²SCAN+rVV10": 1.341, "PBEsol": 1.074, "RPBE": 1.035}, "adsorption energy": {"r²SCAN+rVV10": -4.597, "PBEsol": -5.478, "RPBE": -4.389}}, "agreement_between_methods": ["The barrier for hopping spans 0.058 eV among these 3 methods, or 13% of their mean size.", "The adsorption energy spans 1.089 eV among these 3 methods, or 23% of their mean size.", "Of the easiest hop and exchange, the easiest hop is lower in r²SCAN+rVV10, PBEsol and RPBE.", "They agree on the sign of each energy that more than one of them gives."], "rates_per_second": {"about": "At 25, 100, 250 and 400 °C, for crossing one copy of that saddle from the site that its barrier counts from, by transition-state theory with no tunnelling or recrossing. Every method takes r²SCAN+rVV10's prefactors, which treat the adatom alone, on a held slab, as a quantum harmonic oscillator. The prefactors haven't been checked against measurements, and an error of 0.1 eV in a barrier changes a rate 49-fold at 25 °C and 5.6-fold at 400 °C.", "hopping, in the easiest direction": {"prefactor": "3.4e12, 3.3e12, 3.3e12, 3.3e12 (from vibrations of 2.8, 3.6 and 5.0 THz at the site, and 3.3 and 4.7 THz across the saddle)", "r²SCAN+rVV10": "1.3e5, 4.1e6, 2.0e8, 1.7e9", "PBEsol": "1.4e4, 6.7e5, 5.6e7, 6.4e8", "RPBE": "7.1e4, 2.5e6, 1.4e8, 1.3e9", "fastest_over_slowest": "9.6, 6.1, 3.6, 2.7"}, "hopping, in any other direction": {"prefactor": "5.0e12, 4.9e12, 4.9e12, 4.9e12 (from vibrations of 2.8, 3.6 and 5.0 THz at the site, and 2.1 and 5.0 THz across the saddle)", "r²SCAN+rVV10": "1.3e-19, 2.9e-13, 5.0e-6, 5.1e-2", "PBEsol": "6.7e-24, 1.1e-16, 1.8e-8, 6.4e-4", "RPBE": "3.1e-19, 5.8e-13, 8.1e-6, 7.4e-2", "fastest_over_slowest": "4.6e4, 5.3e3, 4.6e2, 1.2e2"}, "exchange with a surface atom": {"prefactor": "3.4e12, 3.3e12, 3.3e12, 3.3e12 (assumed to be that for hopping in the easiest direction, so these rates may be tenfold off or more)", "r²SCAN+rVV10": "7.2e-11, 2.6e-6, 4.0e-1, 3.0e2", "PBEsol": "2.4e-6, 1.0e-2, 1.5e2, 3.0e4", "RPBE": "1.1e-5, 3.5e-2, 3.6e2, 5.9e4", "fastest_over_slowest": "1.5e5, 1.4e4, 8.9e2, 2.0e2"}}, "routes_in_r²SCAN+rVV10": {"barrier for hopping, in the easiest direction": "The route runs along the close-packed rows. On the corrected potential the route has 1 move, of 2.7 Å, and advances by (2.7, 0.0) Å.", "barrier for hopping, in any other direction": "The route runs across the close-packed rows. On the corrected potential the route has 1 move, of 4.5 Å, and advances by (0.0, 4.5) Å.", "barrier for exchange with a surface atom": "On the corrected potential the Mo atom that is pushed out ends 5.1 Å from where the adatom was, across the close-packed rows."}, "sites_and_saddles_in_r²SCAN+rVV10": {"lowest site": {"nearest_neighbours_A": "1 Mo at 2.51, 2 Mo at 2.65, 1 Mo at 2.91", "height_over_the_clean_slab's_outermost_atom_A": 1.2, "most_displaced_atom_of_the_slab": "Mo, by 0.05 Å", "adatom's_Bader_charge_e": 0.43, "adatom's_Hirshfeld_moment_muB": 2.36, "cell's_moment_muB": 2.29, "change_in_the_work_function_eV": -0.1, "atoms_around_the_adatom_A": "V 0.00 0.00 0.00; Mo 0.94 0.00 -2.32; Mo -0.85 -2.22 -1.17; Mo -0.85 2.22 -1.17; Mo -1.82 0.00 -2.27; Mo 1.83 -2.19 -1.17; Mo 1.83 2.19 -1.17"}, "saddle of the hop in the easiest direction": {"energy_over_the_lowest_site_eV": 0.438, "nearest_neighbours_A": "1 Mo at 2.53, 2 Mo at 2.65", "height_over_the_clean_slab's_outermost_atom_A": 1.29, "most_displaced_atom_of_the_slab": "Mo, by 0.12 Å", "adatom's_Bader_charge_e": 0.47, "adatom's_Hirshfeld_moment_muB": 2.65, "cell's_moment_muB": 3.15, "change_in_the_work_function_eV": -0.09, "adatom's_rough_share_of_the_motion_along_the_path": 0.97, "atoms_around_the_adatom_A": "V 0.00 0.00 0.00; Mo -0.38 0.00 -2.50; Mo 0.57 -2.25 -1.28; Mo 0.57 2.25 -1.28; Mo -2.10 -2.20 -1.26; Mo -2.10 2.20 -1.26; Mo 2.34 0.00 -2.33; Mo -3.08 0.00 -2.36; Mo 3.25 -2.22 -1.26; Mo 3.25 2.23 -1.26"}, "saddle of the hop in another direction": {"energy_over_the_lowest_site_eV": 1.868, "nearest_neighbours_A": "1 Mo at 2.53, 1 Mo at 2.58", "height_over_the_clean_slab's_outermost_atom_A": 2.13, "most_displaced_atom_of_the_slab": "Mo, by 0.06 Å", "adatom's_Bader_charge_e": 0.3, "adatom's_Hirshfeld_moment_muB": 3.43, "cell's_moment_muB": 4.36, "change_in_the_work_function_eV": -0.41, "adatom's_rough_share_of_the_motion_along_the_path": 0.91, "atoms_around_the_adatom_A": "V 0.00 0.00 0.00; Mo -1.35 0.00 -2.14; Mo 1.45 0.00 -2.14; Mo 0.44 2.22 -3.21; Mo 0.44 -2.22 -3.21; Mo -2.29 2.24 -3.23; Mo -2.29 -2.24 -3.23; Mo -0.49 0.00 -4.52; Mo -4.04 0.00 -2.11"}, "saddle of the exchange": {"energy_over_the_lowest_site_eV": 1.341, "nearest_neighbours_A": "1 Mo at 2.09, 1 Mo at 2.48", "height_over_the_clean_slab's_outermost_atom_A": 0.67, "most_displaced_atom_of_the_slab": "Mo, by 1.21 Å, with its neighbours 1 V at 2.09, 1 Mo at 2.50 Å", "adatom's_Bader_charge_e": 0.44, "adatom's_Hirshfeld_moment_muB": 0.02, "cell's_moment_muB": 0.45, "change_in_the_work_function_eV": -0.13, "adatom's_rough_share_of_the_motion_along_the_path": 0.47, "atoms_around_the_adatom_A": "V 0.00 0.00 0.00; Mo -0.10 -2.09 0.03; Mo -1.18 1.19 -1.83; Mo 1.64 1.12 -1.79; Mo 2.52 -1.11 -0.68; Mo -2.70 -1.10 -0.73; Mo 0.60 -1.10 -2.92; Mo -0.17 3.31 -0.68; Mo -2.06 -1.10 -3.07; Mo -1.17 -3.38 -1.81; Mo 1.65 -3.33 -1.79"}, "end of the exchange": {"nearest_neighbours_A": "1 Mo at 2.52, 1 Mo at 2.63, 1 Mo at 2.66, 1 Mo at 2.70, 1 Mo at 2.72, 1 Mo at 2.97, 1 Mo at 3.02", "height_over_the_clean_slab's_outermost_atom_A": -0.01, "most_displaced_atom_of_the_slab": "Mo, by 2.99 Å, with its neighbours 1 Mo at 2.38, 1 Mo at 2.57, 1 Mo at 2.63 Å", "place": "in the place of the atom that it pushed out", "adatom's_Bader_charge_e": 0.59, "adatom's_Hirshfeld_moment_muB": 1.25, "cell's_moment_muB": 0.8, "change_in_the_work_function_eV": -0.08, "atoms_around_the_adatom_A": "V 0.00 0.00 0.00; Mo 0.84 0.02 -2.37; Mo -0.90 -2.19 -1.14; Mo -0.94 2.24 -1.08; Mo -2.70 -0.02 0.04; Mo 2.72 0.03 0.01; Mo -1.73 -2.16 1.09; Mo -1.88 0.03 -2.37; Mo 1.80 -2.18 -1.09; Mo 1.77 2.22 -1.08"}}, "clean_surface": {"work_function_eV": {"r²SCAN+rVV10": 4.17, "PBEsol": 4.17, "RPBE": 3.91}, "top_layer's_d_band_centre_from_the_Fermi_level_eV": {"r²SCAN+rVV10": {"Mo": -0.21}}, "largest_Hirshfeld_moment_of_an_atom_muB": {"r²SCAN+rVV10": 0.22, "PBEsol": 0.0, "RPBE": 0.0}}, "free_atom": {"moment_muB": {"r²SCAN+rVV10": 5.0, "PBEsol": 5.0, "RPBE": 5.0}, "has_fractional_occupations_in": ["PBEsol"], "note": "Each is that method's lowest state, while the real atom has 3 unpaired electrons (by ASE's table)."}, "notes_on_the_results": {"doubts": ["For the saddle of the exchange, the program warned in r²SCAN+rVV10 that it couldn't confirm the electronic state as the lowest.", "The methods give the adatom unlike spins at its lowest site, with 2.4 μB in r²SCAN+rVV10, 0.0 μB in PBEsol and 1.2 μB in RPBE.", "The clean slab is magnetic in r²SCAN+rVV10 (up to 0.22 μB on an atom), but not in PBEsol and RPBE. That magnetism may be an error of the functional, which its values then carry."]}, "run_times": ["r²SCAN+rVV10 relaxation of a bulk metal in the DFT code (1 atoms): 9 s on 8 vCPUs (AMD EPYC).", "r²SCAN+rVV10 relaxation of a clean slab (84 atoms): 2,131 s on 16 vCPUs (AMD EPYC).", "search for sites and paths on the learned potential PET-OMat-S v1.0.0 (85 atoms): 143 s on 8 vCPUs (AMD EPYC).", "r²SCAN+rVV10 single points that steer the search in the DFT code, 5 runs (85 atoms): 51 to 81 s each on one H100.", "search for sites and paths on the learned potential PET-OMat-S v1.0.0, corrected to the DFT points so far, 4 runs (85 atoms): 153 to 237 s each on 8 vCPUs (AMD EPYC, Intel Xeon).", "r²SCAN+rVV10 points that settle a minimum, and its search for lower states, in the DFT code, 3 runs (85 atoms): 78 to 111 s each on one H100.", "r²SCAN+rVV10 points that settle a saddle, and its search for lower states, in the DFT code, 3 runs (85 atoms): 106 to 597 s each on one H100.", "r²SCAN+rVV10 single point of a clean slab, with the search for lower states, in the DFT code (84 atoms): 2,612 s on 16 vCPUs (AMD EPYC).", "r²SCAN+rVV10 states of a free atom in the DFT code (1 atoms): 68 s on 8 vCPUs (AMD EPYC).", "r²SCAN+rVV10 single points for the adatom's vibrations in the DFT code, 3 runs (85 atoms): 65 to 81 s each on one H100.", "PBEsol relaxation of a bulk metal in the DFT code (1 atoms): 7 s on 8 vCPUs (AMD EPYC).", "PBEsol relaxation of a clean slab, 2 runs (84 atoms): 53 to 301 s each on 16 vCPUs (AMD EPYC).", "PBEsol single point of a clean slab, with the search for lower states, in the DFT code (84 atoms): 290 s on 16 vCPUs (AMD EPYC).", "PBEsol states of a free atom in the DFT code (1 atoms): 22 s on 8 vCPUs (AMD EPYC).", "PBEsol points that settle a minimum, and its search for lower states, in the DFT code (85 atoms): 48 s on one H100.", "PBEsol points that settle a saddle, and its search for lower states, in the DFT code, 3 runs (85 atoms): 57 to 229 s each on one H100.", "RPBE relaxation of a bulk metal in the DFT code (1 atoms): 7 s on 8 vCPUs (AMD EPYC).", "RPBE relaxation of a clean slab, 2 runs (84 atoms): 43 to 375 s each on 16 vCPUs (AMD EPYC).", "RPBE single point of a clean slab, with the search for lower states, in the DFT code (84 atoms): 322 s on 16 vCPUs (AMD EPYC).", "RPBE states of a free atom in the DFT code (1 atoms): 31 s on 8 vCPUs (AMD EPYC).", "RPBE points that settle a minimum, and its search for lower states, in the DFT code (85 atoms): 59 s on one H100.", "RPBE points that settle a saddle, and its search for lower states, in the DFT code, 3 runs (85 atoms): 58 to 66 s each on one H100."]}